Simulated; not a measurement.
{"formula": "BaMoO4", "space_group": "I4_1/a", "property": "lattice thermal conductivity", "of": {"temperature_K": 300}, "method": {"name": "the phonons' Boltzmann equation with three-phonon, four-phonon and isotope scattering, and wave-like tunnelling between branches, on forces from r²SCAN", "program": "The DFT code, phono3py 4.13 and FourPhonon 1.3, with our own scripts for the force constants", "known_error": "In our test of r²SCAN near 300 K on 44 crystals that are bonded in three dimensions, it lay typically 13% above single crystals' measured values and 50% above polycrystals', and one in ten was off by a factor of 2."}, "notes": ["The conductivity is a mean over directions, for the perfect lattice as it is at 0 K, whether or not that survives to this temperature.", "The force constants were fitted to the forces in 118 randomly displaced supercells, with Born charges found by perturbation theory with r²SCAN.", "The strongest bonds set the cubic forces' share, which says little of a loosely held atom.", "The carriers' medians are weighted by the heat that each mode carries, and that of the free path needn't be the product of the other two. These medians follow whichever modes still carry the heat, so more scattering can raise them.", "Branches are counted from the lowest at each wavevector.", "The phonons' mesh has 810 wavevectors, and a listed mode's share of the heat is that of all its equivalent wavevectors together. The modes nearest Γ also stand for the longer waves that the mesh misses, so their shares, and those of the lowest frequencies, depend on the mesh.", "Tunnelling between branches is in the conductivity, and is left out of the shares of the heat and of the medians. Tunnelling isn't calculated again for any figure in grains, with one isotope or without four-phonon scattering.", "The grains' walls are taken to scatter every phonon.", "Wavevectors q are in the reciprocal axes of the conventional cell.", "The remaining notes are on the crystal's structure and ground state.", "In a wide-gap oxide of Ti, V, Nb, Ta, Mo or W, the gap in r²SCAN is typically 0 to 15% below the measured edge of absorption, by our tests."], "caution": "The crystal's structure or ground state is in some doubt; see the notes after the results.", "structure": {"origin_choice": 2, "cell": {"a": 5.615, "c": 12.761}, "sites": [["Ba", "4a", 0, 0.25, 0.125], ["Mo", "4b", 0, 0.25, 0.625], ["O", "16f", 0.1209, 0.0177, 0.7025]], "relaxed_in": "r²SCAN", "starting_structure": "a measured one from the Crystallography Open Database"}, "values": {"conductivity_W_per_m_K": 2.6, "conductivity_by_axis_W_per_m_K": {"a": 2.8, "b": 2.8, "c": 2.2}, "isotopically_pure_conductivity_W_per_m_K": 2.6, "conductivity_in_100_nm_grains_W_per_m_K": 2.1, "lattice_thermal_diffusivity_mm2_per_s": 1.3, "isochoric_heat_capacity_MJ_per_m3_K": 1.91, "heat_carriers": {"median_free_path_nm": 15, "median_speed_km_per_s": 2.2, "median_lifetime_ps": 6.4, "percent_of_heat_capacity_that_carries_half_the_heat": 1.5}, "frequency_below_which_heat_is_carried_cm-1": {"50%": 50, "90%": 147}, "percent_of_heat_by_frequency_cm-1": {"0 to 50": 50, "50 to 100": 33, "100 to 150": 7, "150 to 200": 2, "200 to 250": 0, "250 to 300": 1, "300 to 350": 2, "over 350": 5}, "percent_of_heat_by_branch": {"1": 25, "2": 22, "3": 23, "4": 3, "5": 5, "6": 4, "7 to 36": 18}, "modes_that_carry_the_most_heat": [{"branch": 3, "at": "q = (1/9, 0, 0)", "equivalent_wavevectors": 4, "frequency_cm-1": 30, "speed_km_per_s": 4.5, "lifetime_ps": 22, "percent_of_heat": 4.0}, {"branch": 3, "at": "q = (1/9, 0, 1/5)", "equivalent_wavevectors": 8, "frequency_cm-1": 37, "speed_km_per_s": 4.3, "lifetime_ps": 15, "percent_of_heat": 3.8}, {"branch": 1, "at": "q = (1/9, 1/9, 0)", "equivalent_wavevectors": 4, "frequency_cm-1": 17, "speed_km_per_s": 2.8, "lifetime_ps": 51, "percent_of_heat": 2.8}, {"branch": 2, "at": "q = (1/9, 0, 0)", "equivalent_wavevectors": 4, "frequency_cm-1": 17, "speed_km_per_s": 3.3, "lifetime_ps": 27, "percent_of_heat": 2.6}, {"branch": 3, "at": "q = (0, 0, 1/5)", "equivalent_wavevectors": 2, "frequency_cm-1": 22, "speed_km_per_s": 4.1, "lifetime_ps": 37, "percent_of_heat": 2.0}, {"branch": 1, "at": "q = (1/9, 0, 0)", "equivalent_wavevectors": 4, "frequency_cm-1": 16, "speed_km_per_s": 2.4, "lifetime_ps": 38, "percent_of_heat": 1.9}, {"branch": 2, "at": "q = (1/9, 0, 1/5)", "equivalent_wavevectors": 8, "frequency_cm-1": 22, "speed_km_per_s": 2.7, "lifetime_ps": 19, "percent_of_heat": 1.9}, {"branch": 3, "at": "q = (1/9, 1/9, 1/5)", "equivalent_wavevectors": 8, "frequency_cm-1": 48, "speed_km_per_s": 4.1, "lifetime_ps": 8.4, "percent_of_heat": 1.8}], "heat_capacity_weighted_anharmonic_linewidth_percent_of_frequency": 2.4, "cubic_forces_at_classical_thermal_displacements_percent_of_harmonic": 15, "four_phonon_percent_of_heat_carrying_phonons_scattering": 13, "tunnelling_percent_of_conductivity": 9}, "ground_state": {"method": "r²SCAN", "program": "dft", "energy_above_hull_meV_per_atom": 0, "magnetic_order": "none"}, "notes_on_the_results": {"notes": ["The conductivity would be 18% higher without four-phonon scattering, and unchanged in the relaxation-time approximation.", "Our own correction for the longest sound waves, which phono3py's mesh samples poorly, gives 10% of the conductivity.", "A separate calculation of its harmonic spectrum, by frozen waves, found no imaginary mode at its own wavevectors.", "The remaining notes are on the crystal's structure and ground state.", "Learned potentials relaxed some other structures of this formula and put them higher, and DFT didn't calculate them, so one may still be lower."]}, "run_times": {"this_property": ["Drawing of randomly displaced supercells: 1 s on 4 vCPUs (AMD EPYC).", "r²SCAN single point, 56 runs: from 8 s (48 atoms, 2×2×2 k-mesh) to 37 s (60 atoms, 9 k-points) on 16 vCPUs, summing to 12 min.", "r²SCAN single point, 66 runs: from 11 s (36 atoms, 4 k-points) to 67 s (60 atoms, 4 k-points) on 4 vCPUs, summing to 33 min.", "r²SCAN DFPT permittivity and Born charges with their ground state (12 atoms, 4×4×4 k-mesh): 48 s on 16 vCPUs (Intel Xeon).", "phono3py and FourPhonon, phonon Boltzmann transport with three-phonon scattering and randomly sampled four-phonon processes, after a fit of force constants to given forces (12 atoms, 810 three-phonon q-points): 3.0 min on 16 vCPUs (AMD EPYC).", "Together these used 6.5 vCPU-hours."]}}